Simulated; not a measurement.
{"formula": "Ag4Cl3F2", "space_group": "C2/c", "property": "plasma frequency and Fermi velocity", "method": {"name": "r²SCAN", "program": "The DFT code and BoltzTraP2 26.3.1", "known_error": "In our tests on 28 metals, its plasma frequencies missed the measured ones by 13% in the median and were mostly too high, most of all in the magnets Fe and FeSn, at 1.7 and 2.6 times the measured."}, "notes": ["BoltzTraP2 interpolated the bands from 1188 irreducible k-points. The sums over the Fermi surface are at 300 K, without spin–orbit coupling. The plasma frequency is Drude's, unscreened. All electrons are taken to have one mean free path λ, which isn't calculated. Correlations that make electrons heavier are left out."], "caution": "Some of these results are doubtful; see the notes after them.", "values": {"plasma_frequency_eV": 1.07, "rms_fermi_velocity_1e5_m_per_s": 1.96, "resistivity_times_mean_free_path_1e-16_ohm_m2": 88.4, "lowest_plasma_frequency_eV": 0.48, "highest_plasma_frequency_eV": 1.6, "resistivity_times_mean_free_path_along_best_axis_1e-16_ohm_m2": 40.9, "resistivity_times_mean_free_path_along_worst_axis_1e-16_ohm_m2": 355}, "structure": {"cell": {"a": 13.141, "b": 7.506, "c": 7.748, "beta": 103.45}, "sites": [["Ag", "8f", 0.1027, 0.169, 0.366], ["Ag", "8f", 0.1867, 0.4496, 0.8664], ["Cl", "4e", 0, 0.4637, 0.25], ["Cl", "8f", 0.1227, 0.1311, 0.0211], ["F", "8f", 0.1963, 0.3659, 0.5986]], "relaxed_in": "r²SCAN", "starting_structure": "a calculated one from the Alexandria database"}, "ground_state": {"method": "r²SCAN", "program": "dft", "energy_above_hull_meV_per_atom": 36, "magnetic_order": "none"}, "notes_on_the_results": {"notes": ["The plasma frequency is 1.60 eV at 5° from c, 0.79 at 5° from the normal to the bc plane and 0.48 along b, with a root mean square of 1.07. On their own k-mesh, these sums have 0.23 states per eV and atom at the Fermi level.", "The resistivity times λ is 40.9 × 10⁻¹⁶ Ω m² at 5° from c, 150 at 5° from the normal to the bc plane and 355 along b, with a harmonic mean of 88.4.", "In this method it has few carriers, whose number rests on a slight overlap of the bands, so these figures are only rough.", "The remaining notes are on the crystal's structure and ground state.", "By the formula's charges, there are holes on its Ag or its anions, which r²SCAN may spread too far. So the real crystal may have moments or a gap, as most other salts with such holes do in our calculations."]}, "run_times": {"this_property": ["r²SCAN single point with band energies, 8 runs (18 atoms, 120 k-points): from 24 s (bands at 65 k-points) to 94 s (bands at 320 k-points) on 16 vCPUs (Intel Xeon), summing to 8.7 min.", "BoltzTraP2, band interpolation and Boltzmann transport, 4 runs (18 atoms, 4 bands): from 3 s (65 irreducible k-points) to 9 s (1,188 irreducible k-points) on 4 vCPUs (AMD EPYC), summing to 21 s.", "Together these used 2.4 vCPU-hours."]}}